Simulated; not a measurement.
{"formula": "LaMg2NbN4", "space_group": "Pmn2_1", "property": "a calculation that gave no result", "of": {"calculation": "band gap's change with temperature"}, "method": {"name": "the non-adiabatic theory of Allen, Heine and Cardona, with r²SCAN's electrons and harmonic phonons from displaced atoms in a supercell", "program": "VASP 6.6.1, and our DFT code for the ground state and the response to a field"}, "notes": ["The remaining notes are on the crystal's structure and ground state.", "The gap in r²SCAN is typically 20 to 30% too narrow, by our tests."], "structure": {"cell": {"a": 7.4, "b": 5.938, "c": 5.465}, "sites": [["La", "2a", 0, 0.1776, 0], ["Mg", "4b", 0.2493, 0.3316, 0.4846], ["Nb", "2a", 0, 0.8056, 0.4797], ["N", "2a", 0, 0.1352, 0.5322], ["N", "2a", 0, 0.786, 0.1245], ["N", "4b", 0.2162, 0.6608, 0.6055]], "relaxed_in": "r²SCAN", "starting_structure": "a calculated one from the Alexandria database"}, "ground_state": {"method": "r²SCAN", "program": "our DFT code", "energy_above_hull_meV_per_atom": 10, "magnetic_order": "none"}, "notes_on_the_results": {"notes": ["In VASP's runs for the vibrations, its electrons didn't reach self-consistency within our tolerance and number of steps."]}, "run_times": {"this_calculation": ["Our DFT code, r²SCAN single point, 8 runs (16 atoms): from 10 s (36 k-points) to 24 s (160 k-points) on 4 vCPUs (AMD EPYC), summing to 2.8 min.", "Our DFT code, r²SCAN DFPT permittivity and Born charges with their ground state (16 atoms, 36 k-points, further k-points of its own for the field's response): 18 s on 16 vCPUs (AMD EPYC).", "The learned potential PET-MAD, relaxation, and quasi-harmonic phonons in supercells (16-atom unit cell): 5.1 min on 4 vCPUs (AMD EPYC).", "Our DFT code, r²SCAN single point with band energies, 7 runs (16 atoms, 36 k-points, bands at 47 k-points): 20 to 21 s each on 4 vCPUs (AMD EPYC), summing to 2.4 min.", "The learned potential PET-OMat, relaxation, and quasi-harmonic phonons in supercells (16-atom unit cell): 2.7 min on 4 vCPUs (AMD EPYC)."]}}